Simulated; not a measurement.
{"title": "Selective deposition: binding and first reactions of ethanedithiol [1,2-ethanedithiol] on bare Ru(0001)", "notation": "A star marks what is bound to the surface.", "series": [{"series": "Selective deposition: ethanedithiol [1,2-ethanedithiol] on each surface", "what_changes": "the surface"}, {"series": "Selective deposition: each inhibitor on bare Ru(0001)", "what_changes": "the inhibitor"}], "method": {"slab": "The slab was cut from the bulk crystal, with 4 atomic layers. The lowest 2 are held at the bulk's places. For this record DFT relaxed all but the 32 held atoms of the slab's 64 (Ru₆₄), in a periodic cell of 10.79 by 10.79 Å at 120° (1.01 nm²) that is 25 Å high.", "dft": "Plane-wave PAW DFT, with a cutoff of 510 eV (around which the plane waves fade out), a 3×3 mesh of k-points shifted from Γ by 0.5 and 0.5 of a step, Gaussian smearing of 0.2 eV and a dipole correction. Each gas is one molecule in a box, at the same cutoff. Structures were converged on r²SCAN+rVV10's own forces, to 0.03 eV/Å unless a doubt says otherwise, by our optimiser, in which a learned potential only chooses the next point. Each energy is then a single point with a search for lower electronic states, magnetic ones included. The values in optB88-vdW, rev-vdW-DF2 and RPBE are such single points on r²SCAN+rVV10's structures, and not those methods' own minima or saddles. RPBE has no dispersion term, so can put a state that dispersion binds, as it does a large adsorbed molecule, far too high.", "search_for_poses": "Poses of the whole molecule were proposed by the learned potential PET-MAD-S 1.6.0 and another learned potential, from 240 starts and by brief heating. DFT relaxed 6 of the lowest. The bound state is the lowest that stayed whole, of those and of the reactions' own starts, and a lower one may exist.", "search_for_reactions": "The sorts of reaction were chosen by rule, from the molecule's groups and the face's sites. Each was searched with the potential PET-MAD (PET-MAD-S 1.6, learned from r²SCAN without spin), with D3(BJ) added, from many docked starts at a few sites of each kind and from the lowest poses, by climbing from half-made bonds and by driving them. DFT followed the likeliest paths of the likeliest sorts, going by their tops and by how firmly their products are held. A product is its own path's, and a lower one may lie at another site. A saddle has a negative curvature in DFT, and was followed down on both sides. No barrier was searched for between the gas, the bound state and a path's own start. A lower path, or another reaction altogether, may exist.", "warnings": "The optimiser's points go through the program's interface for dynamics, which can warn of a trajectory's energy whenever the search jumps to an unrelated structure. A real change of electronic state at a given structure shows against its single point, and is then listed as a doubt.", "states": "All of these are r²SCAN+rVV10's, unless a key names another method. An atom's number is its place in the cell, and a bonded neighbour is any atom within about 1.3 times the sum of the covalent radii, which at a saddle can be a mere contact. Energies count from the surface before the step, with any arriving gas far away. An imaginary wavenumber is from DFT's curvature along a direction that the optimiser's model gave, so its size is a lower limit. Where a molecule has no bound empty level, its LUMO is a state of its box. A d band's centre is taken from 10 eV below the Fermi level to 5 eV above. The dipole is the whole cell's, and is positive where its positive end is on top. Positions are those of the molecule and the atoms that hold it, with the vacuum along +z."}, "known_errors": ["This method's transition states missed our check against measurements: r²SCAN+rVV10 put 18 of 19, mostly of small molecules on silicon and metals, lower against the gas than experiments do, and was off by 0.38 eV on average (76% of their mean size, or 3.7 decades in a rate at 250 °C), and rev-vdW-DF2 by 0.30 eV (59%). A second check judged r²SCAN+rVV10's mean errors by pass marks that we fixed beforehand. Its measurements are mostly of small molecules, and its desorptions mostly of weakly bound ones, near 200 K. The 55 free-energy barriers to desorption from metals were 22% off, mostly too high, which passes, but is no better than guessing one value for all (rev-vdW-DF2 was 30% off, mostly too low, and misses). Without Au and Ag r²SCAN+rVV10's error is 32%, which would miss. The 31 on bare oxides and graphite were 18% off, which passes (rev-vdW-DF2 was 29% off, and misses). The 20 prefactors of desorption were 1.5 decades off, mostly too high, which only just passes, but is no better than guessing one value for all. The 16 free-energy barriers to a first reaction on metals were 26% off, mostly too low, which misses (rev-vdW-DF2 was 26% off, mostly too low, and misses). The 14 free-energy barriers to a layer's decomposition on metals were 51% off, mostly too high, which misses, and is no better than guessing one value for all (rev-vdW-DF2 was 50% off, and misses). The worst was four times too high, in a perfect layer that left its fragments no free site, and 3 more layers gave no value. The 10 chances that a precursor reacts at a collision were 4.2 decades off, too high in 8, which misses, and is no better than guessing one value for all (rev-vdW-DF2 was 4.0 decades off, too high in 8, and misses). About half of those references are our estimates from the dose that saturates a face, whereas the calculation is for its best site. The 12 chances that H₂ or CH₄ reacts at a collision with a metal were 1.6 decades off, too high in 12, which passes (rev-vdW-DF2 was 1.0 decades off, too high in 10, and passes). The 43 full layers' densities were 27% off, which misses. On metals the outcome was right for 42 of 43 molecules that react on heating, and 18 of 27 that leave whole, which misses. Another 5 of its slowest cases hadn't ended. No rate was checked for a precursor of Mo, Ru or Hf, on a native oxide, or for any precursor on a layer.", "In r²SCAN+rVV10, 39 bound states moved by 0.02 eV on average (1% of the binding), and by 0.2 eV at most. The tops of 34 fastest reactions moved by 0.11 eV (11% of the barrier): four were lower by 0.1 to 0.5 eV, and three were higher, the worst by 0.8 and 1.2 eV. Once a slower reaction's top fell by 0.5 eV, which made it the fastest. Both searches share their potentials and their rules for sites, so they can miss the same path.", "Outside the rates, energies are electronic ones, extrapolated to no smearing, with no zero-point, thermal or entropy terms and no spin–orbit coupling. They hold for this slab and coverage, and the slab's size wasn't varied for this case.", "The face is one ideal slab, without steps, defects or impurities other than any that its description names, and it carries one such molecule in each cell.", "These are calculated steps on ideal slabs, and no forecast of whether or where a film grows, even where the methods agree. A rule that we built on such steps called 22 of 50 published cases of selective deposition rightly (44%), where always saying “no selectivity” gets 25."], "binding": {"value": {"quantity": "adsorption energy, which is negative where it binds. With its sign turned it's the barrier to desorption, if none lies in the way of adsorption", "eV": {"r²SCAN+rVV10": -2.97, "optB88-vdW": -2.36, "rev-vdW-DF2": -2.58, "RPBE": -1.03}, "agreement": "The slab's 3 methods with dispersion agree on the sign, and span 0.61 eV, or 21% of r²SCAN+rVV10's value. RPBE, without dispersion, has the same sign as r²SCAN+rVV10."}, "relaxed_poses_above_the_lowest_in_r²SCAN+rVV10_eV": "0.00 (it reacted), 0.07 (it reacted), 1.34, 1.45, 1.54, 1.59. These are the relaxations' own energies, before any search for a lower magnetic state.", "held_by": "4 bonds between its S and the face's Ru", "shortest_distances_Å": {"its S to the face's Ru": 2.27}, "its_most_stretched_bond": "C–S, by 4%", "states": {"the surface alone": {"bonded_neighbours_Å": {"Ru54": "9 Ru at 2.57 to 2.70", "Ru55": "9 Ru at 2.57 to 2.70"}, "bader_charges_e": {"Ru54": -0.06, "Ru55": -0.06}, "work_function_eV": 5.15, "d_band_centres_from_the_fermi_level_eV": {"Ru54": -1.65, "Ru55": -1.65}, "dipole_e_Å": 0.02}, "the free molecule": {"bonded_neighbours_Å": {"S65": "H69 1.34, C66 1.82", "S68": "H74 1.34, C67 1.82"}, "bader_charges_e": {"S65": 0.0, "S68": 0.0}, "homo_lumo_gap_eV": {"r²SCAN+rVV10": 5.4}}, "the bound molecule": {"bonded_neighbours_Å": {"Ru54": "S65 2.27, 9 Ru at 2.57 to 2.78", "Ru55": "S68 2.29, 9 Ru at 2.61 to 2.77", "S65": "H69 1.37, C66 1.85, Ru54 2.27, Ru49 2.34", "S68": "H74 1.36, C67 1.88, Ru55 2.29, Ru59 2.34"}, "bader_charges_e": {"Ru54": 0.04, "Ru55": 0.02, "S65": -0.06, "S68": -0.08, "sum over the atoms from the gas": -0.1}, "work_function_eV": 3.45, "dipole_e_Å": 0.96}}, "vibrations": {"method": "r²SCAN+rVV10, harmonic, with imaginary wavenumbers written as negative", "moving_atoms": "C2H6S2", "zero_point_energy_less_the_reactants_eV": 0.04, "wavenumbers_per_cm": [3099, 3072, 3033, 2989, 2432, 2415, 1438, 1412, 1281, 1236, 1147, 1123, 1027, 973, 938, 821, 781, 596, 558, 538, 523, 416, 296, 279, 257, 218, 187, 144, 99, 72]}, "positions_Å": "Ru49 1.33 0.75 12.38; Ru54 2.72 3.07 12.32; Ru55 1.32 5.46 12.35; Ru59 4.06 5.46 12.37; S65 2.13 1.97 14.21; C66 1.44 3.15 15.46; C67 2.41 4.28 15.71; S68 2.64 5.42 14.23; H69 3.12 1.51 15.03; H70 1.25 2.59 16.38; H71 0.50 3.50 15.03; H72 2.03 4.93 16.50; H73 3.40 3.93 15.98; H74 2.65 6.54 15.00"}, "reactions": [{"sort": "scission of its S–H bond", "equation": "ethanedithiol → C₂H₅S₂* + H*, by S–H scission", "reacting_bonds": {"where_the_path's_search_began": "with the molecule's H brought to a Ru atom bonded to nine Ru, and its S to a Ru atom bonded to nine Ru", "bonds_to_break": ["S68–H74"], "pairs_that_the_search_drew_together": ["H74–Ru49", "S68–Ru50"]}, "outcome": "No barrier was found along this path. DFT followed it downhill to the reacted state. It starts 0.37 eV below the reactants apart, with the gas's nearest atom 3.7 Å from one of the surface's. The product has a lower form, which a learned potential found and DFT relaxed, and the way to it wasn't calculated. The reaction energy is that form's.", "values": [{"quantity": "reaction energy with all the products on the surface, from the reactants apart", "eV": {"r²SCAN+rVV10": -4.4, "optB88-vdW": -3.63, "rev-vdW-DF2": -3.91, "RPBE": -2.3}, "agreement": "The slab's 3 methods with dispersion agree on the sign, and span 0.77 eV, or 18% of r²SCAN+rVV10's value. RPBE, without dispersion, has the same sign as r²SCAN+rVV10."}], "states": [{"state": "the path's start", "is": "no minimum, but the point from which DFT's free relaxation began, as the potential's search placed it", "energy_eV": -0.37, "lengths_Å": {"S68–H74": 1.35, "H74–Ru49": 3.65, "S68–Ru50": 4.05}}, {"state": "the path's end", "is": "a minimum", "energy_eV": -4.29, "lengths_Å": {"S68–H74": 3.29, "H74–Ru49": 1.85, "S68–Ru50": 2.33}, "bonded_neighbours_Å": {"Ru49": "H74 1.85, S68 2.33, 9 Ru at 2.63 to 2.78", "Ru50": "S68 2.33, 9 Ru at 2.58 to 2.78", "S68": "C67 1.86, Ru61 2.28, Ru50 2.33, Ru49 2.33", "H74": "Ru49 1.85, Ru53 1.90, Ru52 1.91"}, "bader_charges_e": {"Ru49": 0.14, "Ru50": 0.04, "S68": -0.37, "H74": -0.28, "sum over the atoms from the gas": -0.62}, "work_function_eV": 3.65, "dipole_e_Å": 0.84, "other_bonds_since_the_reactants": "Ru49–S68, Ru52–H74, Ru53–H74, Ru60–S65, Ru61–S68 and Ru64–S65 formed"}, {"state": "the settled product", "bonded_neighbours_Å": {"Ru49": "H74 1.84, S68 2.30, 9 Ru at 2.62 to 2.77", "Ru50": "S68 2.38, 9 Ru at 2.57 to 2.77", "S68": "C67 1.87, Ru61 2.28, Ru49 2.30, Ru50 2.38", "H74": "Ru49 1.84, Ru53 1.91, Ru52 1.92"}, "bader_charges_e": {"Ru49": 0.15, "Ru50": 0.04, "S68": -0.37, "H74": -0.28}, "work_function_eV": 3.66, "dipole_e_Å": 0.84}], "positions_Å": {"the settled product": "Ru49 1.37 0.77 12.38; Ru50 0.00 3.18 12.34; Ru52 2.72 -1.59 12.32; Ru53 4.07 0.79 12.32; Ru60 -2.72 -1.56 12.36; Ru61 -1.38 0.80 12.31; Ru64 0.00 -1.58 12.35; S65 -1.37 -1.59 14.24; C66 -1.45 -0.31 15.60; C67 -0.24 0.59 15.65; S68 -0.05 1.51 14.03; H69 -1.37 -2.66 15.08; H70 -1.55 -0.88 16.53; H71 -2.36 0.25 15.41; H72 -0.36 1.35 16.42; H73 0.69 0.05 15.80; H74 2.70 0.00 13.39"}}, {"sort": "scission of one of its C–H bonds", "equation": "ethanedithiol → C₂H₅S₂* + H*, by C–H scission", "reacting_bonds": {"where_the_path's_search_began": "at a C bonded to one C, two H and one S, over one Ru atom", "bonds_to_break": ["C66–H71"], "pairs_that_the_search_drew_together": ["H71–Ru63", "C66–Ru63"]}, "outcome": "One saddle was found on the path. The product has a lower form, which a learned potential found and DFT relaxed, and the way to it wasn't calculated. The reaction energy is that form's.", "values": [{"quantity": "barrier, from the bound molecule to the highest saddle", "eV": {"r²SCAN+rVV10": 0.47, "optB88-vdW": 0.6, "rev-vdW-DF2": 0.48, "RPBE": 0.67}, "agreement": "The slab's 3 methods with dispersion span 0.13 eV, or 28% of r²SCAN+rVV10's value."}, {"quantity": "energy of the highest saddle, from the reactants apart", "eV": {"r²SCAN+rVV10": -2.5, "optB88-vdW": -1.76, "rev-vdW-DF2": -2.1, "RPBE": -0.36}, "agreement": "The slab's 3 methods with dispersion agree on the sign, and span 0.74 eV, or 30% of r²SCAN+rVV10's value. RPBE, without dispersion, has the same sign as r²SCAN+rVV10."}, {"quantity": "reaction energy with all the products on the surface, from the reactants apart", "eV": {"r²SCAN+rVV10": -3.56, "optB88-vdW": -2.77, "rev-vdW-DF2": -3.1, "RPBE": -1.32}, "agreement": "The slab's 3 methods with dispersion agree on the sign, and span 0.79 eV, or 22% of r²SCAN+rVV10's value. RPBE, without dispersion, has the same sign as r²SCAN+rVV10."}], "states": [{"state": "the saddle", "is": "a saddle", "energy_eV": -2.5, "lengths_Å": {"C66–H71": 1.43, "H71–Ru63": 1.7, "C66–Ru63": 2.32}, "imaginary_wavenumber_per_cm": 915, "bonded_neighbours_Å": {"Ru63": "H71 1.70, C66 2.32, 9 Ru at 2.62 to 2.77, S65 2.72", "C66": "H70 1.09, C67 1.51, S65 1.81, Ru63 2.32", "H71": "Ru63 1.70"}, "bader_charges_e": {"Ru63": 0.07, "C66": -0.22, "H71": 0.01, "sum over the atoms from the gas": -0.27}, "work_function_eV": 3.58, "dipole_e_Å": 0.88, "other_bonds_since_the_reactants": "Ru51–S65, Ru52–S65, Ru59–S68, Ru63–S65 and Ru64–S68 formed"}, {"state": "the settled product", "bonded_neighbours_Å": {"Ru63": "C66 2.18, 9 Ru at 2.58 to 2.79, S65 2.76", "C66": "H70 1.09, C67 1.51, S65 1.78, Ru63 2.18", "H71": "Ru58 1.88, Ru53 1.89, Ru54 1.91"}, "bader_charges_e": {"Ru63": 0.14, "C66": -0.25, "H71": -0.3}, "work_function_eV": 3.76, "dipole_e_Å": 0.78}]}], "other_sorts_that_were_searched": [{"sort": "scission of its C–S bond", "equation": "ethanedithiol → SH* + C₂H₅S*", "outcome": "The potential ranked it behind those above, so DFT didn't follow it."}], "rates": {"about": "Rates are by transition-state theory, from each named method's energies on r²SCAN+rVV10's structures, with a value for each temperature. The spread is the range of the methods' logarithms. rev-vdW-DF2 and optB88-vdW are close kin, so their agreement shows little. Gases are ideal, with their translation, rigid rotation, symmetry number and spin. Calculated vibrations are r²SCAN+rVV10's harmonic ones, of the whole molecule and of the surface's light atoms that it engages. A small imaginary one counts as real, and any under 50 cm⁻¹ is raised to that. Estimated vibrations come from a rule of ours, which turns a gas's rigid motions into soft vibrations and is fitted to calculated ones, so their prefactors are only typical ones. On 919 calculated states, most of them outside that fit, it misses the free energy's thermal part by 12% on average (about 13-fold in a rate at 280 °C), and by far more with bulky ligands, so it's shifted to match a like calculated state where there is one. Every site is taken to cover 0.2 nm², to match the calculated one, to ignore its neighbours and to trap each molecule that strikes it while it's empty. Desorption follows from that by detailed balance. “At once” marks a constant over kT/h, about 10¹³ s⁻¹, where this theory fails and no spread is given. A reaction's rate is how fast an unreacted site is converted for good, if that were its only reaction. A product can fall back until its by-product leaves, or until a further step uses it up, which is assumed to take a second. Only the time that a site spends unreacted is counted, so a rate can exceed that step's. A reaction with no barrier, whose product lies below the bound molecule, is taken straight from the gas, with no wait as that molecule, so its rate is an upper limit. An H atom that splits off an arriving molecule on a metal is assumed not to return. The rate includes the wait for a molecule, so it can't exceed the collisions, and methods that all reach that limit may still differ on the barrier. Tunnelling, other conformers and a weakly bound molecule's free gliding are left out, so the spread isn't the whole error. These are single steps on an ideal face, and not rates of growth.", "celsius": [150, 250, 350, 450], "gas_pressure_Pa": 10, "log10_collisions_with_a_site_per_second": [4.4, 4.4, 4.3, 4.3], "the_whole_molecule": {"vibrations": "calculated", "entropy_of_adsorption_J_per_mol_K_at_250_C_and_1_bar": -211, "desorption": {"log10_prefactor_per_second_at_250_C": 19.2, "arrhenius_activation_energy_eV_at_250_C": {"r²SCAN+rVV10": 2.89, "rev-vdW-DF2": 2.51, "optB88-vdW": 2.29}, "log10_rate_constant_per_second": {"r²SCAN+rVV10": [-15.3, -8.7, -4.3, -1.1], "rev-vdW-DF2": [-10.7, -5.0, -1.1, 1.7], "optB88-vdW": [-8.1, -2.9, 0.7, 3.2], "spread": [7.2, 5.8, 5.0, 4.3]}}, "log10_share_of_sites_taken_if_it_did_not_react": {"r²SCAN+rVV10": [0.0, 0.0, 0.0, 0.0], "rev-vdW-DF2": [0.0, 0.0, 0.0, 0.0], "optB88-vdW": [0.0, 0.0, 0.0, 0.0], "spread": [0.0, 0.0, 0.0, 0.0]}}, "reactions": [{"equation": "ethanedithiol → C₂H₅S₂* + H*, by S–H scission", "note": "No barrier was found on the path to its product, so its rate is an upper limit.", "vibrations": "calculated", "log10_chance_that_a_colliding_molecule_reacts_before_it_leaves": {"r²SCAN+rVV10": [0.0, 0.0, 0.0, 0.0], "rev-vdW-DF2": [0.0, 0.0, 0.0, 0.0], "optB88-vdW": [0.0, 0.0, 0.0, 0.0], "spread": [0.0, 0.0, 0.0, 0.0]}, "log10_rate_per_site_per_second_if_it_were_the_only_reaction": {"r²SCAN+rVV10": [4.4, 4.4, 4.3, 4.3], "rev-vdW-DF2": [4.4, 4.4, 4.3, 4.3], "optB88-vdW": [4.4, 4.4, 4.3, 4.3], "spread": [0.0, 0.0, 0.0, 0.0]}}, {"equation": "ethanedithiol → C₂H₅S₂* + H*, by C–H scission", "vibrations": "calculated and estimated", "over_its_transition_state_from_the_bound_molecule": {"log10_prefactor_per_second_at_250_C": 12.9, "log10_rate_constant_per_second": {"r²SCAN+rVV10": [7.7, 8.7, 9.4, 9.9], "rev-vdW-DF2": [7.6, 8.6, 9.3, 9.8], "optB88-vdW": [6.1, 7.4, 8.3, 9.0], "spread": [1.6, 1.3, 1.1, 0.9]}}, "log10_rate_per_site_per_second_if_it_were_the_only_reaction": {"r²SCAN+rVV10": [4.4, 4.4, 4.3, 4.3], "rev-vdW-DF2": [4.4, 4.4, 4.3, 4.3], "optB88-vdW": [4.4, 4.4, 4.3, 4.3], "spread": [0.0, 0.0, 0.0, 0.0]}}]}, "run_times": ["placing of the adsorbate's starts, by geometry alone: 5 s on 4 vCPUs (AMD EPYC).", "relaxations with a learned potential, and not DFT, 2 runs (74 atoms): 1 to 15 s each on one shared H100.", "anneals by molecular dynamics, and relaxations with a learned potential, and not DFT, 3 runs (74 atoms): 37 to 42 s each on one shared H100.", "search for poses with the learned potential PET-MAD-S 1.6.0 and D3 (74 atoms): 940 s on 16 vCPUs (AMD EPYC).", "r²SCAN+rVV10 relaxation, with the learned potential PET-MAD choosing the steps, 9 runs (64 to 74 atoms): 82 to 1,511 s each on 16 vCPUs (AMD EPYC, Intel Xeon).", "r²SCAN+rVV10 single point, with a search for lower electronic states, 9 runs (64 to 74 atoms): 472 to 2,436 s each on 16 vCPUs (AMD EPYC, Intel Xeon).", "r²SCAN+rVV10 relaxation of a molecule in the DFT code, with the learned potential PET-MAD choosing the steps (10 atoms): 45 s on 8 vCPUs (Intel Xeon).", "r²SCAN+rVV10 single point of a molecule in the DFT code, with a search for lower electronic states (10 atoms): 73 s on 8 vCPUs (Intel Xeon).", "search for the step's paths with the learned potential PET-MAD and D3(BJ), 3 runs (74 atoms): 2,376 to 4,335 s each on 16 vCPUs (AMD EPYC).", "r²SCAN+rVV10 search for saddles and their ends in the DFT code, with the learned potential PET-MAD choosing the steps, 2 runs (74 atoms): 434 to 1,071 s each on 32 vCPUs (AMD EPYC).", "rev-vdW-DF2 single point, with a search for lower electronic states, 5 runs (64 to 74 atoms): 222 to 728 s each on 16 vCPUs (AMD EPYC, Intel Xeon).", "optB88-vdW single point, with a search for lower electronic states, 5 runs (64 to 74 atoms): 218 to 1,461 s each on 16 vCPUs (AMD EPYC, Intel Xeon).", "RPBE single point, with a search for lower electronic states, 5 runs (64 to 74 atoms): 270 to 637 s each on 16 vCPUs (AMD EPYC).", "rev-vdW-DF2 single point of a molecule in the DFT code, with a search for lower electronic states (10 atoms): 28 s on 8 vCPUs (Intel Xeon).", "optB88-vdW single point of a molecule in the DFT code, with a search for lower electronic states (10 atoms): 32 s on 8 vCPUs (Intel Xeon).", "RPBE single point of a molecule in the DFT code, with a search for lower electronic states (10 atoms): 15 s on 8 vCPUs (Intel Xeon).", "rev-vdW-DF2 single points on 3 structures in the DFT code, with a search for lower electronic states (74 atoms): 858 s on 16 vCPUs (AMD EPYC).", "optB88-vdW single points on 3 structures in the DFT code, with a search for lower electronic states (74 atoms): 1,162 s on 16 vCPUs (AMD EPYC).", "RPBE single points on 3 structures in the DFT code, with a search for lower electronic states (74 atoms): 780 s on 16 vCPUs (AMD EPYC).", "r²SCAN+rVV10 force constants by finite differences in the DFT code, 2 runs (74 atoms): 2,767 to 3,427 s each on 16 vCPUs (AMD EPYC, Intel Xeon).", "r²SCAN+rVV10 force constants by finite differences in the DFT code (10 atoms): 361 s on 8 vCPUs (Intel Xeon)."]}